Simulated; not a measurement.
{"formula": "ZnS", "space_group": "R3m", "property": "vacancy", "of": {"defect": "S vacancy", "site": ["S", "3a", 0, 0, 0.8009], "charge": 0}, "method": {"name": "r²SCAN supercell, relaxed in a fixed cell", "program": "dft", "known_error": "In 25 pure metals the vacancy's energy was 0.3 eV from the measured one on average and up to 1.1 eV off, and five vacancies other than O's in compounds with a gap were 0.2 to 1.1 eV too low; no alloy or metallic compound was checked, and of magnetic compounds only two oxides, whose O vacancies were 0.3 and 0.9 eV too high."}, "notes": ["It is in a supercell of 252 atoms that repeats every 10.1 Å.", "In the compound the chemical potential of S is at most its element's, and wherever it is lower, the vacancy costs less by as much.", "Only the neutral defect was calculated, though in a crystal with a gap a charged one may cost less.", "An element's sites are numbered in the order in which the structure lists them.", "The remaining notes are on the crystal's structure and ground state.", "The gap in r²SCAN is typically 20 to 30% too narrow, by our tests."], "structure": {"cell": {"a": 3.81, "c": 168.143}, "sites": [["Zn", "3a", 0, 0, 0], ["Zn", "3a", 0, 0, 0.0371], ["Zn", "3a", 0, 0, 0.0741], ["Zn", "3a", 0, 0, 0.1296], ["Zn", "3a", 0, 0, 0.1667], ["Zn", "3a", 0, 0, 0.2222], ["Zn", "3a", 0, 0, 0.2778], ["Zn", "3a", 0, 0, 0.3148], ["Zn", "3a", 0, 0, 0.3889], ["Zn", "3a", 0, 0, 0.4445], ["Zn", "3a", 0, 0, 0.5186], ["Zn", "3a", 0, 0, 0.5741], ["Zn", "3a", 0, 0, 0.6296], ["Zn", "3a", 0, 0, 0.6852], ["Zn", "3a", 0, 0, 0.7593], ["Zn", "3a", 0, 0, 0.8149], ["Zn", "3a", 0, 0, 0.8704], ["Zn", "3a", 0, 0, 0.9259], ["S", "3a", 0, 0, 0.0232], ["S", "3a", 0, 0, 0.0603], ["S", "3a", 0, 0, 0.1158], ["S", "3a", 0, 0, 0.1528], ["S", "3a", 0, 0, 0.2084], ["S", "3a", 0, 0, 0.2639], ["S", "3a", 0, 0, 0.301], ["S", "3a", 0, 0, 0.375], ["S", "3a", 0, 0, 0.4306], ["S", "3a", 0, 0, 0.5047], ["S", "3a", 0, 0, 0.5602], ["S", "3a", 0, 0, 0.6157], ["S", "3a", 0, 0, 0.6713], ["S", "3a", 0, 0, 0.7454], ["S", "3a", 0, 0, 0.8009], ["S", "3a", 0, 0, 0.8565], ["S", "3a", 0, 0, 0.912], ["S", "3a", 0, 0, 0.9861]], "relaxed_in": "r²SCAN", "starting_structure": "a calculated one from the Materials Project"}, "values": {"formation_energy_with_its_atom_put_in_its_element_eV": 3.99, "the_same_with_no_atom_moved_eV": 4.6, "element_as": "orthorhombic S₈ (space group Fddd)", "change_of_net_moment_muB": 0.0}, "ground_state": {"method": "r²SCAN", "program": "dft", "energy_above_hull_meV_per_atom": 0, "magnetic_order": "none"}, "notes_on_the_results": {"notes": ["Of the sites that DFT relaxed, the cheapest is S15.", "Relaxing moves the nearest atoms: 4 Zn by between 0.51 Å inwards and 0.45 Å outwards. The distances that shorten by 0.4 Å or more, to under 3.6 Å, are 3 Zn–Zn from 3.81 to 2.88 Å.", "The crystal's gap in r²SCAN is 2.72 eV, and the vacancy leaves no level deep in it, and no free electrons or holes. Its filled levels lie in the valence band or near it, so any electrons that it frees lie that low, which doesn't rule out a deep donor.", "A learned potential (PET-OMat) gave DFT its first guesses. It also pushed the atoms around this vacancy to look for other minima, and the lowest that it reached in that way led DFT to the same energy as another starting structure. Also relaxed: S12, at the same energy (its largest move is Zn's 0.57 Å and its shortest new contact is Zn–Zn at 2.85 Å); S13 from its first guess, at the same energy (its largest move is Zn's 0.56 Å and its shortest new contact is Zn–Zn at 2.85 Å); S8 from a pushed guess, at the same energy (its largest move is Zn's 0.56 Å and its shortest new contact is Zn–Zn at 2.86 Å); S5 from its first guess, 0.01 eV higher; S17, 0.01 eV higher; S11 from its first guess, 0.01 eV higher; S16 from its first guess, 0.01 eV higher; S9 from its first guess, 0.01 eV higher; S10 from its first guess, 0.01 eV higher; S14 from its first guess, 0.01 eV higher; S3, 0.01 eV higher; S6, 0.01 eV higher; and 17 more."]}, "run_times": {"this_property": ["Choice of a supercell: 1 s on 16 vCPUs (AMD EPYC).", "The learned potential PET-OMat, relaxations of a supercell with a vacancy (251 atoms, 18 defect positions): 12 min on 16 vCPUs (AMD EPYC).", "r²SCAN relaxation in a fixed cell, 55 runs (4 k-points): from 2.6 min (251 atoms, 6 steps) to 17 min (251 atoms, 14 steps) on 16 vCPUs, summing to 6.8 h.", "r²SCAN single point, 159 runs: from 26 s (36 atoms, 28 k-points) to 14 min (251 atoms, 9 k-points) on 16 vCPUs, summing to 17 h.", "Together these used 390 vCPU-hours.", "Its runs, timed or not, include those on the perfect crystal, but not any shared ones behind its element's energy."]}}